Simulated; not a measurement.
{"formula": "Ca12P5N2", "space_group": "C2/m", "property": "magnetic ground state among collinear orders", "method": {"name": "r²SCAN+rVV10", "program": "dft", "known_error": "On metals with no moment on V to Ni or in an f shell in our tests, it told rightly whether a magnet has a net moment or is an antiferromagnet in 4 of 7, gave moments to 7 of 18 that have no magnetic order, and made weak magnets' moments several times too large. Its competing phases and elements may have used any of our builds. Put on one zero, their energies agreed within 0.13 meV per atom in nine of ten, but about one magnetic run in fifty ended in another state."}, "notes": ["The moments are spins alone, and a site's is that within a sphere whose radius is about 0.4 of its atom's shortest bond.", "A label such as Ca1 counts that element's sites, in the structure's order.", "The polarisation is averaged over about 0.1 eV."], "caution": "Some of these results are doubtful; see the notes after them.", "structure": {"cell": {"a": 15.703, "b": 7.248, "c": 8.947, "beta": 106.5}, "sites": [["Ca", "4i", 0.0043, 0, 0.3226], ["Ca", "4i", 0.499, 0, 0.315], ["Ca", "8j", 0.1511, 0.2491, 0.0729], ["Ca", "8j", 0.1629, 0.2583, 0.5836], ["P", "2a", 0, 0, 0], ["P", "4i", 0.3089, 0, 0.1511], ["P", "4i", 0.3142, 0, 0.6623], ["N", "4h", 0, 0.2464, 0.5]], "relaxed_in": "r²SCAN+rVV10", "starting_structure": "a calculated one from the Alexandria database"}, "values": {"magnetic_order": "ferromagnetic", "kind_of_order_is_decided_in_this_method": false, "net_moment_μB_per_formula_unit": 2.91, "magnetisation_T": 0.069, "site_moments_μB": {"Ca1": 0.06, "Ca3": 0.05, "Ca4": 0.04, "P1": 0.03, "P3": 0.03}, "spin_polarisation_at_fermi_level_percent": 89, "list_of_orders": [{"order": "parallel spins", "energy_meV_per_magnetic_atom": 0}, {"order": "no moments", "energy_meV_per_magnetic_atom": 23}]}, "ground_state": {"method": "r²SCAN+rVV10", "program": "dft", "energy_above_hull_meV_per_atom": 79}, "notes_on_the_results": {"notes": ["By their coarse meshes of k-points, the list's energies can be several meV off.", "The magnetic order is undecided, since the lowest states are too close to rank with confidence. One of them has a net moment of 1.7 μB per formula unit, and the values are for another. DFT often gives a metal weak moments that the real one lacks, so this one's may not be real.", "No state is clearly lower than this one, of those found from ten collinear starts. The list's distances and energies, per magnetic atom, are from rougher runs with fewer k-points, on the structure relaxed from parallel spins. With the two compared states relaxed and with the full k-points, the best other state lies 21 meV per magnetic atom higher. Most of the moment lies outside the spheres of the atoms that count as magnetic, so these energies aren't couplings between those atoms' spins. One rougher run, whose opposed spins are slight within the atomic spheres, ended 3.8 meV per magnetic atom above parallel spins, and isn't counted among the other states. So parallel spins may lead by less or not at all. The atoms that count as magnetic here are 5/6 of the Ca and 3/5 of the P.", "It isn't a half-metal: the minority spin has a gap of 1.83 eV, but the Fermi level lies 0.28 eV above it."]}}